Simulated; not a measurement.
{"formula": "Fe0.25Cd0.75Pt", "space_group": "P4/mmm", "property": "random alloy", "of": {"alloy": "Fe1-xCdxPt", "x": 0.75}, "method": {"name": "r²SCAN on a special quasirandom cell of 64 atoms, at 0 K and without the entropy of mixing", "program": "Our DFT code, and icet 4.0 for the arrangement", "known_error": "We have no test on such alloys, and in our tests on eight alloys of two metals, the mixing energy missed the measured or fitted one by 17 meV per atom on average, and by 48 in Cu–Au."}, "notes": ["The cell's spins were started in the ferromagnetic order that was found for FePt. No other start was tried, so a lower state may exist, and a real alloy's spins may be disordered. The mixing energy is taken from each end member's own lowest state, which for PtCd has no moments.", "In our tests on metals, r²SCAN made strong magnets' moments 14% too large on average, and gave moments to many that have no magnetic order, which can also shift a mixing energy.", "Spin–orbit coupling is left out, though it is strong on Pt, and can change or remove the moments, and with them the order and any gap.", "The distances are means over each shared site's 12 nearest atoms.", "The formation energy is relative to hcp Cd, ferromagnetic bcc Fe and fcc Pt.", "r²SCAN puts the magnetic metals Cr, Fe and Co too low in energy beside many of their compounds, so one that has been made can seem unstable, most of all where that element is among its competing phases. In our tests, the formation energies of CoSb, Co₂P, Zr₂Co, HfCo₂, FeGe, FeSi and Cr₃Si lay about 0.1 to 0.2 eV per atom above measured ones, but those of Pt's alloys with Cr or Fe (CrPt₃, FePt, FePt₃ and Fe₃Pt) lay about as far below."], "values": {"mixing_energy_meV_per_atom": 48.6, "interaction_parameter_eV_per_shared_site": 0.518, "formation_energy_eV_per_atom": -0.339, "net_spin_moment_μB_per_atom": 0.48, "mean_sizes_of_spin_moments_in_atomic_spheres_μB": {"Fe": 3.45, "Pt": 0.13}, "density_g_per_cm3": 14.91, "volume_Å3_per_atom": 16.33, "volume_above_vegards_law_percent": 0.8, "mean_nearest_neighbour_distances_Å": {"Fe–Fe": 2.88, "Fe–Cd": 2.98, "Fe–Pt": 2.73, "Cd–Cd": 2.94, "Cd–Pt": 2.83}}, "structure": {"cell": {"a": 2.951, "c": 3.752}, "sites": [[{"Fe": 0.25, "Cd": 0.75}, "1a", 0, 0, 0], ["Pt", "1d", 0.5, 0.5, 0.5]], "relaxed_in": "r²SCAN", "starting_structure": "one between the relaxed FePt and PtCd, both begun in the structure of FePt, which is a measured one from the Crystallography Open Database"}, "ground_state": {"method": "r²SCAN", "program": "our DFT code", "energy_above_hull_meV_per_atom": 49}, "repeats": [{"of": "a random alloy's supercell", "report": ["VASP and our DFT code each calculated the alloy's cell and its end members' again in r²SCAN, with the atoms held. The cell had fewer k-points than for its values, whose error the two codes share.", "VASP's mixing energy is 0.6 meV per atom lower, and its forces on the cell differ by up to 0.01 eV/Å.", "The cell's net moment is 31.0 μB in VASP, and 31.0 in our DFT code."], "run_times": {"this_calculation": ["Our DFT code, r²SCAN single point (64 atoms, 48 k-points, spin-polarised): 13 min on 16 vCPUs (Intel Xeon).", "Our DFT code, r²SCAN single point, 2 runs (2 atoms): 15 s (5,808 k-points) and 32 s (7,776 k-points, spin-polarised) on 4 vCPUs (Intel Xeon)."]}}], "notes_on_the_results": {"notes": ["The mixing energy takes the end members on the cell's own k-points, and would be 49.1 meV per atom with them on their usual meshes. In our tests on small cells of metals, the k-points left errors of up to 4 meV per atom in the mixing energy.", "The structure is the supercell's average, in FePt's symmetry, and the atoms lie up to 0.27 Å from its sites. A learned potential took the relaxation's first steps, and DFT finished it."]}, "run_times": {"this_property": ["Our DFT code, r²SCAN single point, 11 runs: from 5 s (2 atoms, 2,592 k-points, light settings) to 30 s (4 atoms, 1,600 k-points, spin-polarised, light settings) on 4 vCPUs, summing to 2.5 min.", "Our DFT code, r²SCAN single point (8 atoms, 648 k-points, spin-polarised, light settings): 5 s on 16 vCPUs (AMD EPYC).", "Our DFT code, r²SCAN relaxation, 4 runs (spin-polarised): from 22 s (4 atoms, 3,888 k-points, 5 steps) to 33 s (2 atoms, 3,042 k-points, 6 steps) on 4 vCPUs, summing to 1.8 min.", "Our DFT code, r²SCAN relaxation, 2 runs (2 atoms, spin-polarised): 9 s (7,436 k-points, 5 steps) and 10 s (7,776 k-points, 6 steps) on 16 vCPUs (Intel Xeon).", "Our DFT code, r²SCAN single point, 2 runs (spin-polarised, light settings): 10 s (2 atoms, 2,592 k-points) and 27 s (4 atoms, 1,296 k-points) on 4 vCPUs (Intel Xeon 6975P-C).", "Our DFT code, r²SCAN relaxation (4 atoms, 640 k-points, spin-polarised, 8 steps): 94 s on 4 vCPUs (Intel Xeon).", "Our DFT code, r²SCAN single point with band energies (2 atoms, 7,776 k-points, bands at 603 k-points, spin-polarised): 24 s on 4 vCPUs (Intel Xeon).", "Our DFT code, r²SCAN single point with density of states (2 atoms, 5,324 k-points, spin-polarised): 24 s on 4 vCPUs (Intel Xeon).", "Our DFT code, r²SCAN+SOC single point with density of states (2 atoms, 5,324 k-points): 20 s on 16 vCPUs (Intel Xeon).", "The learned potential PET-MAD, first guess at the structure, which DFT may not use (2 atoms): 16 s on 4 vCPUs (AMD EPYC).", "Our DFT code, r²SCAN single point, 5 runs (2 atoms): from 7 s (256 k-points, spin-polarised) to 59 s (3,840 k-points) on 4 vCPUs (Intel Xeon), summing to 94 s.", "Our DFT code, r²SCAN single point, 2 runs (spin-polarised): 28 s (2 atoms, 3,840 k-points) and 26 min (64 atoms, 120 k-points) on 16 vCPUs (Intel Xeon).", "Our DFT code, r²SCAN relaxation, 2 runs (2 atoms): 14 s (2,592 k-points, 6 steps) and 25 s (5,808 k-points, 5 steps) on 4 vCPUs (Intel Xeon).", "Our DFT code, r²SCAN relaxation (64 atoms, 48 k-points, spin-polarised, 7 steps): 24 min on 16 vCPUs (Intel Xeon).", "Our DFT code, r²SCAN single point with band energies (2 atoms, 1,280 k-points, bands at 520 k-points): 9 s on 4 vCPUs (Intel Xeon).", "The learned potential PET-OMat, relaxations of the shaken end members, with the choice of their supercell (64 atoms): 31 s on 4 vCPUs (AMD EPYC).", "icet and the learned potential PET-OMat, search for a special quasirandom structure, and its relaxation to start DFT from (64 atoms): 47 s on 4 vCPUs (AMD EPYC).", "Together these used 14 vCPU-hours.", "Of these, the runs added for a random alloy's supercell (methods run: r²SCAN, a learned potential) used 14 vCPU-hours.", "A calculation may also rest on runs that weren't added for it.", "Its runs, timed or not, include those on its pure end members."]}}